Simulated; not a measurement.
{"reaction": "Ir(acac)(chd) + H2 → IrH(chd) + Hacac", "what": "Exchange of acac in (acetylacetonato)(1,3-cyclohexadiene)iridium with H2, in the gas", "ligands": {"acac": "acetylacetonato", "chd": "1,3-cyclohexadiene"}, "about": "Each species is calculated as one uncharged molecule in vacuum, in its lowest form found, whatever its form in a real solid, liquid or vapour. Molecules are chosen to fill series, and some have never been made.", "series": ["Exchange of acac in M(acac)(chd) with H2, in the gas", "Exchange of X in Ir(chd)X with H2, in the gas"], "method": {"program": "The DFT code, in Gaussian basis sets, with all electrons and scalar relativity (X2C).", "structures": "Shapes, conformers and spins were searched with the learned potential OrbMol-v2. The lowest few of each spin were then relaxed in PBE0-D3(BJ), which also gave the harmonic vibrations. That used x2c-TZVPPall on C and H, and the energies' basis on other atoms.", "energies": "Single points on those structures, each with a search for lower electronic states, in x2c-TZVPPall (quadruple zeta from K on) with added diffuse functions, and with no counterpoise correction. Open shells are unrestricted, and so is a singlet where that lowers it. Each species has the spin that is lowest in ωB97M-V, which is the main method. ωB97M(2) is a double hybrid. Its second-order term can fail badly for a partly filled d shell, above all in the first row.", "CCSD(T)": "On restricted Hartree–Fock orbitals, in x2c-TZVPPall, plus MP2's change on going to x2c-QZVPPall with added diffuse functions. Hf to Hg instead have cc-pwCVTZ-PP and cc-pwCVQZ-PP, with core potentials. The valence is correlated, with any shells just under it, and the rest is frozen. It isn't extrapolated to a complete basis.", "thermal_terms": "An ideal gas at 1 bar, of rigid rotors with PBE0-D3(BJ)'s unscaled harmonic vibrations. The entropy of modes under about 100 cm⁻¹ is damped by Grimme's formula. Only one conformer counts, so entropies and free energies of floppy molecules are rough. All the methods share these terms, and the spin–orbit shift.", "charges_and_bond_orders": "Intrinsic charges and spin populations come from the DFT code's own form of intrinsic atomic orbitals, and bond orders are Wiberg–Mayer indices in similar orbitals.", "spin_orbit_coupling": "Its shift is that of self-consistent two-component PBE0, in a triple-zeta basis with spin–orbit core potentials on heavy atoms. A light degenerate radical has its first-order lowering instead, and a free F, Cl or Br atom has its hydride's shift plus that lowering (an atom's from the DFT code's built-in PBE atom)."}, "check_against_measurements": "This reaction counts as unchecked, as the check had too few cases like it. On 30 measured exchange enthalpies (nearly all the mean, per ligand, of replacing all of a centre's halides, methyls or hydrides with HF or water), ωB97M-V is off by a mean of 5 kJ/mol (11%), and passes the marks that were set beforehand.", "check_of_the_search": "Of 139 random reactions that were searched again, with 2.5 times the effort and other random starts, 0 of 263 species and 2 of 32 saddles came out over 4 kJ/mol lower. The largest fall in a barrier was 41 kJ/mol (13%). The reaction enthalpies moved by a mean of 0.1 kJ/mol (0.04%). That leaves out 1 whose repeat hadn't ended.", "products_less_reactants": {"enthalpy_at_298_K_kJ_per_mol": {"ωB97M-V": 158.2, "PBE0-D3(BJ)": 148.1, "r²SCAN-D4": 161.3, "ωB97M(2)": 173.2, "CCSD(T)": 163.1}, "agreement": "The 5 values agree on its sign. They span 25 kJ/mol, or 16% of ωB97M-V's.", "its_parts_kJ_per_mol": {"ωB97M-V electronic energy": 153.0, "spin–orbit shift": -3.3, "PBE0-D3(BJ) zero-point energy": 15.1, "heating to 298 K": -6.6}, "PBE0-D3(BJ)_entropy_at_298_K_J_per_mol_K": 85, "ωB97M-V_Gibbs_energy_at_1_bar_kJ_per_mol": {"298 K": 133, "500 K": 115, "700 K": 97}, "D3(BJ)_dispersion's_part_of_PBE0's_value_kJ_per_mol": 12.2}, "barrier": {"path": "One step, in the reactant's spin, in which one molecule of the co-reactant binds to the centre, and passes a hydrogen to the leaving ligand's donor atom. No other mechanism was searched, and one may be faster. Oxidative addition followed by reductive elimination, a common path on a centre with d electrons to spare, wasn't searched.", "search": "It's the lowest found in 24 tries with the learned potential OrbMol-v2, refined in ωB97M-V. Only the potential's own saddle, which lies close by, was followed downhill to both sides.", "check_against_measurements": "This kind of step is unchecked, as the check had no such case. A check on 9 measured activation energies (of β-hydride elimination from alkyls of B, Al and Ga, and of the decay of SiH4, Si2H6 and GeH4) missed its marks, as only 5 gave a saddle in PBE0. With ωB97M-V added for such saddles, 9 of the same cases give one, and ωB97M-V is off by a mean of 10 kJ/mol (6.3%), and most on Si2H6, whose saddle lies under its products. Its changes between like molecules are 83% off, and too few are clear for a verdict.", "notes": ["PBE0-D3(BJ) gave no saddle here that could be followed down to both sides, so for this barrier the structures and vibrations of the saddle and the reactants are ωB97M-V's.", "In enthalpy the saddle lies below the separate products, so parting those takes more than this barrier."], "from_the_separate_reactants_to_the_saddle_without_tunnelling": {"enthalpy_at_298_K_kJ_per_mol": {"ωB97M-V": 110.6, "PBE0-D3(BJ)": 99.2, "r²SCAN-D4": 102.8, "ωB97M(2)": 115.0, "CCSD(T)": 118.6}, "agreement": "The 5 values agree on its sign. They span 19 kJ/mol, or 18% of ωB97M-V's.", "its_parts_kJ_per_mol": {"ωB97M-V electronic energy": 110.9, "spin–orbit shift": -1.3, "ωB97M-V zero-point energy": 8.3, "heating to 298 K": -7.2}, "ωB97M-V_entropy_at_298_K_J_per_mol_K": -114, "ωB97M-V_Gibbs_energy_at_1_bar_kJ_per_mol": {"298 K": 145, "500 K": 169, "700 K": 194}, "D3(BJ)_dispersion's_part_of_PBE0's_value_kJ_per_mol": -6.2}, "saddle_in_ωB97M-V_with_PBE0's_charges_and_orders": {"imaginary_wavenumber_cm⁻¹": 1220, "breaking": [{"bond": "H–H", "length_Å": 1.12, "order": 0.34}, {"bond": "Ir–O", "length_Å": 2.452, "order": 0.11}], "forming": [{"bond": "O–H", "length_Å": 1.212, "order": 0.39}, {"bond": "Ir–H", "length_Å": 1.716, "order": 0.36}], "moving_hydrogen's_intrinsic_charge_e": 0.24, "centre's_intrinsic_charge_e": 0.66, "atoms_Å": "Ir 0.000 0.000 0.000; C -4.069 1.714 -1.329; C -3.079 0.968 -0.486; O -2.087 0.489 -1.191; C -3.280 0.849 0.864; C -2.392 0.385 1.888; C -2.953 0.353 3.286; O -1.201 0.053 1.761; H -4.448 1.053 -2.109; H -4.896 2.108 -0.745; H -3.553 2.535 -1.826; H -4.222 1.234 1.229; H -3.244 1.359 3.591; H -3.848 -0.268 3.317; H -2.208 -0.035 3.974; C 2.625 -1.370 0.222; C 2.469 -1.098 -1.283; C 1.462 0.024 -1.500; C 1.584 1.222 -0.703; C 1.751 0.997 0.681; C 1.731 -0.424 1.003; H 2.332 -2.394 0.457; H 3.664 -1.255 0.545; H 3.428 -0.835 -1.738; H 2.111 -1.991 -1.795; H 1.165 0.180 -2.532; H 1.389 2.215 -1.087; H 1.743 1.798 1.405; H 1.614 -0.662 2.056; H -0.932 -1.374 -0.434; H -1.592 -0.539 -0.782"}}, "rates": {"method": "Transition-state theory for this one path, with no tunnelling or recrossing, for a free precursor molecule in 100 Pa of the co-reactant. It's capped where the step or its reverse would outrun the collisions of hard spheres 5 Å across. Oxidative addition followed by reductive elimination, a common path on a centre with d electrons to spare, wasn't searched. It's the forward rate alone, in the high-pressure limit, so a small molecule at a reactor's pressure can be far slower, and a surface far faster. The rates aren't checked against measurements, and an error of 10 kJ/mol changes one 8-fold at 300 °C. The methods share their entropies, whose error can be tenfold too, and isn't in the spread.", "200 °C": {"log10_of_the_rate_per_s": {"ωB97M-V": -8.3, "PBE0-D3(BJ)": -7.0, "r²SCAN-D4": -7.4, "ωB97M(2)": -8.8, "CCSD(T)": -9.2}, "spread_across_methods_in_powers_of_ten": 2.1, "in_ωB97M-V": {"set_by": "the saddle", "ΔH_kJ_per_mol": 108, "log10_of_the_prefactor_of_exp(−ΔH/RT)_per_s": 3.6}}, "300 °C": {"log10_of_the_rate_per_s": {"ωB97M-V": -6.2, "PBE0-D3(BJ)": -5.1, "r²SCAN-D4": -5.4, "ωB97M(2)": -6.6, "CCSD(T)": -6.9}, "spread_across_methods_in_powers_of_ten": 1.8, "in_ωB97M-V": {"set_by": "the saddle", "ΔH_kJ_per_mol": 107, "log10_of_the_prefactor_of_exp(−ΔH/RT)_per_s": 3.6}}, "400 °C": {"log10_of_the_rate_per_s": {"ωB97M-V": -4.6, "PBE0-D3(BJ)": -3.8, "r²SCAN-D4": -4.0, "ωB97M(2)": -5.0, "CCSD(T)": -5.3}, "spread_across_methods_in_powers_of_ten": 1.5, "in_ωB97M-V": {"set_by": "the saddle", "ΔH_kJ_per_mol": 106, "log10_of_the_prefactor_of_exp(−ΔH/RT)_per_s": 3.6}}}, "species": [{"species": "Ir(acac)(chd)", "name": "(acetylacetonato)(1,3-cyclohexadiene)iridium", "formula": "C11H15IrO2", "spin": "singlet", "spins_tried": ["singlet", "triplet"], "starts_relaxed": {"by the learned potential": 54, "by DFT, until clearly higher": 2}, "in_PBE0-D3(BJ)": {"bonds_to_the_centre": [{"ligand": "acac", "count": 1, "binds": "by 2 of its 2 possible donor atoms", "distances_Å": {"Ir–O": [2.03, 2.03]}, "sum_of_those_bonds'_orders": 0.78, "ligand's_intrinsic_charge_e": -0.49}, {"ligand": "chd", "count": 1, "binds": "by 4 of its 4 possible donor atoms", "distances_Å": {"Ir–C": [2.069, 2.069, 2.102, 2.103]}, "sum_of_those_bonds'_orders": 2.21, "ligand's_intrinsic_charge_e": -0.21}], "angles_degrees": {"O–Ir–O": [88], "O–Ir–chd": [136]}, "centre's_charge_e": {"intrinsic": 0.69, "Bader": 0.77}, "dipole_moment_D": 1.6, "highest_filled_level_eV": -5.8, "orbital_gap_eV": 4.62, "zero_point_energy_kJ_per_mol": 627.4, "entropy_at_298_K_J_per_mol_K": 499, "strongest_harmonic_infrared_bands_[cm⁻¹,km/mol]": [[1444, 116], [1473, 71], [1585, 388], [1628, 450], [3038, 95]], "atoms_Å": "Ir 0.000 0.000 0.000; C -3.749 0.143 -2.137; C -2.811 0.210 -0.971; O -1.594 -0.016 -1.256; C -3.310 0.488 0.301; C -2.545 0.514 1.466; C -3.211 0.758 2.785; O -1.290 0.332 1.531; H -3.703 -0.856 -2.576; H -4.776 0.365 -1.856; H -3.421 0.847 -2.904; H -4.373 0.654 0.396; H -4.283 0.920 2.684; H -3.034 -0.096 3.440; H -2.756 1.629 3.261; C 2.005 -2.017 0.807; C 1.846 -2.201 -0.707; C 1.315 -0.939 -1.346; C 1.798 0.339 -0.965; C 1.951 0.511 0.459; C 1.590 -0.626 1.224; H 1.388 -2.740 1.345; H 3.039 -2.201 1.122; H 2.799 -2.474 -1.175; H 1.154 -3.018 -0.921; H 0.976 -1.038 -2.373; H 1.890 1.176 -1.645; H 2.162 1.484 0.887; H 1.475 -0.470 2.293"}}, {"species": "H2", "name": "hydrogen", "formula": "H2", "smiles": "[H][H]", "spin": "singlet"}, {"species": "IrH(chd)", "name": "(1,3-cyclohexadiene)hydridoiridium", "formula": "C6H9Ir", "spin": "singlet", "spins_tried": ["singlet", "triplet"], "starts_relaxed": {"by the learned potential": 46, "by DFT, until clearly higher": 5}, "in_PBE0-D3(BJ)": {"bonds_to_the_centre": [{"ligand": "H", "count": 1, "distances_Å": {"Ir–H": 1.642}, "bond_order": 0.72, "relaxed_force_constant_N_per_m": 238, "ligand's_intrinsic_charge_e": -0.32}, {"ligand": "chd", "count": 1, "binds": "by 4 of its 4 possible donor atoms", "distances_Å": {"Ir–C": [2.035, 2.035, 2.161, 2.162]}, "sum_of_those_bonds'_orders": 2.39, "ligand's_intrinsic_charge_e": -0.08}], "angles_degrees": {"H–Ir–chd": [149]}, "centre's_charge_e": {"intrinsic": 0.4, "Bader": 0.36}, "dipole_moment_D": 2.41, "highest_filled_level_eV": -6.13, "orbital_gap_eV": 4.35, "zero_point_energy_kJ_per_mol": 346.0, "entropy_at_298_K_J_per_mol_K": 347, "strongest_harmonic_infrared_bands_[cm⁻¹,km/mol]": [[317, 31], [543, 72], [870, 42], [2072, 233], [3042, 56]], "atoms_Å": "Ir 0.000 0.000 0.000; H -1.066 -0.599 -1.096; C 2.609 -0.912 -0.908; C 2.438 0.489 -1.509; C 1.435 1.269 -0.688; C 1.570 1.278 0.759; C 1.723 0.003 1.304; C 1.716 -1.051 0.305; H 2.330 -1.676 -1.636; H 3.649 -1.109 -0.624; H 3.388 1.035 -1.546; H 2.071 0.422 -2.534; H 1.091 2.196 -1.139; H 1.387 2.148 1.377; H 1.667 -0.176 2.371; H 1.606 -2.065 0.683"}}, {"species": "Hacac", "name": "acetylacetone (enol)", "formula": "C5H8O2", "smiles": "CC(=O)/C=C(/C)O", "spin": "singlet"}], "run_times": ["search over shapes, conformers and spins, with the learned potential OrbMol-v2, 4 runs (2 to 29 atoms): 10 to 290 s each on 4 vCPUs (AMD EPYC).", "PBE0-D3(BJ) relaxations and vibrations, in the DFT code (29 atoms): 426 s on 16 vCPUs (AMD EPYC).", "single points in four functionals, with PBE0's charges and bond orders, in the DFT code, 3 runs (29 to 31 atoms): 227 to 485 s each on 16 vCPUs (AMD EPYC).", "PBE0-D3(BJ) relaxations and vibrations, in the DFT code, 2 runs (2 to 15 atoms): 3 to 47 s each on 4 vCPUs (AMD EPYC).", "single points in four functionals, with PBE0's charges and bond orders, in the DFT code, 3 runs (2 to 15 atoms): 7 to 66 s each on 4 vCPUs (AMD EPYC).", "PBE0-D3(BJ) relaxations and vibrations, in the DFT code (16 atoms): 534 s on 8 vCPUs (AMD EPYC).", "single points in four functionals, with PBE0's charges and bond orders, in the DFT code (16 atoms): 381 s on 8 vCPUs (AMD EPYC).", "PBE0 single points without and with spin–orbit coupling, in the DFT code, 3 runs (29 to 31 atoms): 25 to 38 s each on 16 vCPUs (AMD EPYC).", "CCSD(T) in a triple-zeta basis, and MP2 in a quadruple-zeta one, in the DFT code, 3 runs (29 to 31 atoms): 96 to 135 s each on one H200.", "PBE0 single points without and with spin–orbit coupling, in the DFT code, 3 runs (2 to 15 atoms): 3 to 7 s each on 4 vCPUs (AMD EPYC).", "CCSD(T) in a triple-zeta basis, and MP2 in a quadruple-zeta one, in the DFT code, 2 runs (2 atoms): 3 s each on 4 vCPUs (AMD EPYC).", "PBE0 single points without and with spin–orbit coupling, in the DFT code (16 atoms): 14 s on 8 vCPUs (AMD EPYC).", "CCSD(T) in a triple-zeta basis, and MP2 in a quadruple-zeta one, in the DFT code, 2 runs (15 to 16 atoms): 54 to 280 s each on 16 vCPUs (AMD EPYC).", "search for the saddle point, with the learned potential OrbMol-v2 (31 atoms): 771 s on 4 vCPUs (AMD EPYC).", "PBE0-D3(BJ) saddle search and vibrations, in the DFT code (31 atoms): 999 s on 16 vCPUs (AMD EPYC).", "ωB97M-V saddle search, relaxations and vibrations, in the DFT code (31 atoms): 480 s on 32 vCPUs (AMD EPYC)."]}